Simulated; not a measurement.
{"formula": "YGaS3", "space_group": "Ama2", "property": "point defect", "of": {"defect": "Mg on Y's site"}, "method": {"name": "DD-RSH-CAM supercell at one k-point, with the atoms held where r²SCAN+rVV10 left them after a search in PBEsol, and corrected for its size", "program": "VASP 6.6.1, with our DFT code for the band gap and the permittivities, and pydefect 0.10.1 for the correction", "known_error": "Four deep acceptors' levels were 0.4 to 1.2 eV deeper than measured."}, "notes": ["Charges from +1 to −1 were calculated, in a supercell of 50 atoms whose images lie 10.0 Å apart. There, at one mean-value k-point, away from Γ, VASP relaxed ten defect structures with PBEsol, and then, with r²SCAN+rVV10, the best at each charge that the defect held. A relaxation stops, often at its first step in the second functional, once it is predicted to gain under 4 meV more in the first or 8 meV in the second, and that gain is counted. One that runs out of steps may have up to 50 meV left. The size correction (after Kumagai and Oba) uses a static permittivity of 5.8 to 11.4 by axis.", "This Mg has no valence electron left to give once the defect's charge is −1, so at +1 the further holes are on the host's atoms. Only the nearest neighbours are listed, so longer bonds may be left out.", "The remaining notes are on the crystal's structure and ground state.", "The gap in r²SCAN+rVV10 is typically 20 to 30% too narrow, by our tests."], "caution": "Some of these results are doubtful; see the notes after them.", "values": {"host_band_gap_eV": 3.56, "stable_charges": [1, -1], "further_charges_may_be_stable": true, "transition_levels": [{"charges": "+1/-1", "above_valence_band_eV": 0.93, "below_conduction_band_eV": 2.63}]}, "structure": {"cell": {"a": 3.861, "b": 20.722, "c": 6.328}, "sites": [["Y", "4b", 0.25, 0.1698, 0], ["Ga", "4b", 0.25, 0.3834, 0.0646], ["S", "4b", 0.25, 0.0713, 0.7063], ["S", "4b", 0.25, 0.2822, 0.2301], ["S", "4b", 0.25, 0.39, 0.7133]], "relaxed_in": "r²SCAN+rVV10", "starting_structure": "a calculated one from the Alexandria database"}, "ground_state": {"method": "r²SCAN+rVV10", "program": "our DFT code", "energy_above_hull_meV_per_atom": 63, "magnetic_order": "none"}, "notes_on_the_results": {"notes": ["VASP then ran DD-RSH-CAM on three of the defect's structures and on the perfect cell, with the atoms held. Those are the states that were stable in r²SCAN or might become so, and the hybrid hasn't tested any other charge. The valence-band top is the perfect cell's highest level, moved by r²SCAN's step from its k-point to the true top, and the gap of 3.6 eV is DD-RSH-CAM's by our DFT code. DD-RSH-CAM's share of exact exchange falls from 100% at short range to 20% at long range, which is the inverse of the crystal's electronic permittivity, and is half way between at 0.4 Å.", "As the Fermi level rises through the gap, the defect's charge goes from +1 to −1. (+1/−1) lies 0.93 eV above the valence-band top and 2.63 eV below the conduction-band bottom. It takes more than one electron at once, but there the charge 0 lies 0.10 eV higher, so near that a negative U isn't shown.", "Counting from the valence-band top, the study from r²SCAN+rVV10's energies, in HSE06's gap of 2.8 eV, has (+1/0) unsettled at 0.13 eV; (0/−1) at 0.70 eV. That puts (0/−1) 2.14 eV below HSE06's conduction-band bottom. That study's energy at a charge of 0 isn't plain r²SCAN's, whose self-interaction tends to spread a carrier. The trapped hole's energy is taken from its orbital, as calculated in the same structure without that carrier.", "At a charge of −1, it has 6 S at 2.55 to 2.68 Å, where Y had 6 S at 2.66 to 2.76 Å. At a charge of +1, it has 6 S at 2.50 to 2.70 Å, where Y had 6 S at 2.66 to 2.76 Å, and lies 0.4 Å off the site, and 2 S atoms have moved 0.9 to 1.0 Å off their sites, and two S have formed a bond of 2.13 Å.", "With self-interaction taken out, the study in r²SCAN traps a hole 0.70 eV from the valence-band top, at a charge of 0. Methods can differ by half an eV or more on such a carrier, even on one structure."]}, "run_times": {"this_property": ["Our DFT code, r²SCAN DFPT permittivity and Born charges with their ground state (10 atoms, 60 k-points, further k-points of its own for the field's response): 20 s on 16 vCPUs (AMD EPYC).", "Our DFT code, RPA@r²SCAN dielectric matrix at one q-point with its ground state (10 atoms, 6 k-points, 1,056 empty bands, 150 eV screening cutoff): 61 s on 16 vCPUs (Intel Xeon).", "Our DFT code, DD-RSH-CAM single point (10 atoms, 36 k-points): 45 s on 16 vCPUs (Intel Xeon).", "Our DFT code, DD-RSH-CAM's screened stand-in single point with band energies (10 atoms, 36 k-points, bands at 1 k-point): 53 s on 16 vCPUs (Intel Xeon).", "Our DFT code, r²SCAN single point, 2 runs (10 atoms): 8 s (36 k-points) and 15 s (144 k-points) on 4 vCPUs (AMD EPYC).", "Our DFT code, r²SCAN single point with band energies, 2 runs (10 atoms, 36 k-points): 12 s (bands at 9 k-points) and 25 s (bands at 61 k-points) on 4 vCPUs (AMD EPYC).", "Our DFT code, HSE06 single point with band energies (10 atoms, 36 k-points, bands at 1 k-point): 29 s on 16 vCPUs (AMD EPYC).", "Our DFT code, r²SCAN single point with band energies (10 atoms, 72 k-points, bands at 4 k-points): 17 s on 4 vCPUs (Intel Xeon).", "Our DFT code, r²SCAN DFPT Γ-point phonons, permittivity and Born charges with their ground state (10 atoms, 60 k-points, further k-points of its own for the field's response): 22 s on 16 vCPUs (AMD EPYC).", "pydefect, finite-size charge corrections, 18 runs: 2 to 3 s each on 4 vCPUs, summing to 37 s.", "Its runs, timed or not, include those on the perfect crystal, and the semilocal search for the defect's structures."]}}